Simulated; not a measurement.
{"formula": "BaCaTe2", "space_group": "P6_3/mmc", "property": "Bader charges", "method": {"name": "r²SCAN+rVV10, with Bader's analysis of the density", "program": "our DFT code", "known_error": "In our tests on over 100 crystals, our DFT code's and VASP's mean charges of an element differed by 0.01 e in the median, and by about 0.3 e at most, in perchlorates, where our DFT code's match a calculation with all the electrons."}, "notes": ["A Bader charge is not an oxidation state: in a salt it's usually smaller, and in an alloy it also counts how the atoms share the space.", "Our own script averages the atoms' charges, and gives any maximum of the density on a bond between two like atoms of a non-metal or metalloid to those atoms.", "The values leave out spin–orbit coupling.", "The remaining notes are on the crystal's structure and ground state.", "The gap in r²SCAN+rVV10 is typically 20 to 30% too narrow, by our tests.", "With spin–orbit coupling a gap in r²SCAN+rVV10 is usually too narrow, so it needn't be nearer the real one than the gap without."], "caution": "The crystal's structure or ground state is in some doubt; see the notes after the results.", "values": {"mean_charges_e": {"Ba": 1.38, "Ca": 1.49, "Te": -1.43}, "mean_basin_volumes_Å3": {"Ba": 30.1, "Ca": 15.2, "Te": 51.5}}, "structure": {"cell": {"a": 4.653, "c": 15.819}, "sites": [["Ba", "2c", "1/3", "2/3", 0.25], ["Ca", "2a", 0, 0, 0], ["Te", "4f", "1/3", "2/3", 0.6113]], "relaxed_in": "r²SCAN+rVV10", "starting_structure": "a calculated one from the Alexandria database"}, "ground_state": {"method": "r²SCAN+rVV10", "program": "our DFT code", "energy_above_hull_meV_per_atom": 52, "magnetic_order": "none"}, "notes_on_the_results": {"notes": ["The remaining notes are on the crystal's structure and ground state.", "Another structure of this formula, one from Alexandria in space group R-3m, lies 27 meV per atom below the crystal."]}, "run_times": {"this_property": ["Our DFT code, r²SCAN+rVV10 single point with Bader charges (8 atoms, 192 k-points): 21 s on 4 vCPUs (Intel Xeon)."]}}